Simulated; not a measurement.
{"formula": "SrCl2", "space_group": "Fm-3m", "property": "large polarons", "method": {"name": "r²SCAN+rVV10, by Fröhlich's model and Feynman's solution of it, from the band masses, the Born charges and the vibrations at Γ, with the response to a field in r²SCAN", "program": "dft", "known_error": "In our tests on six simple semiconductors and halides, the electrons' coupling lay within 20% of the value that follows from measurements in five (listed by Devreese, arXiv:cond-mat/0004497) and was half of it in CuCl (whose measured phonon we took from memory), and holes, edges of d or f bands and compounds of Pb, Bi or Po weren't tested."}, "notes": ["Masses are in electron masses, at the polar phonons' energy from each band edge, and α is the Fröhlich coupling. The model leaves out short-range forces, which can trap a carrier whatever its α.", "The remaining notes are on the crystal's structure and ground state.", "A real form can lie above another if it is made at high pressure or temperature. DFT can also misrank two forms, as r²SCAN puts rutile above anatase, and hcp Co above bcc.", "The gap of a halide in r²SCAN+rVV10 is typically 25 to 35% too narrow, by our tests."], "caution": "The crystal's structure or ground state is in some doubt; see the notes after the results.", "values": {"electron_frohlich_coupling": null, "electron_polaron_binding_meV": null, "electron_polaron_mass_m_e": null, "hole_frohlich_coupling": 5.7, "hole_polaron_binding_meV": null, "hole_polaron_mass_m_e": null, "mean_longitudinal_polar_phonon_meV": 29}, "structure": {"cell": {"a": 6.951}, "sites": [["Sr", "4a", 0, 0, 0], ["Cl", "8c", 0.25, 0.25, 0.25]], "relaxed_in": "r²SCAN+rVV10", "starting_structure": "a measured one from the Crystallography Open Database"}, "ground_state": {"method": "r²SCAN+rVV10", "program": "dft", "energy_above_hull_meV_per_atom": 9, "magnetic_order": "none"}, "notes_on_the_results": {"notes": ["ε∞ is 2.79 and ε₀ is 6.96, and 1/ε∞ − 1/ε₀, as a mean over directions, is 0.215. The longitudinal polar modes that screen most lie at about 29 meV.", "Electrons, at Γ: the conductivity mass is 0.39, and α uses ⟨√m⟩² = 0.39. Summed over the polar modes, α is 2.92, and with a mean phonon of 29 meV the length √(ħ/2mω) is 18.4 Å. The polaron is bound by 87.6 meV, and its mass is 0.72. None of these numbers for the electrons counts as a value, since in r²SCAN+rVV10 another valley at X, or a flat stretch of the band, lies within 0.05 eV of their edge, and the model leaves that out.", "Holes, at X: the conductivity mass is 1.1, and α uses ⟨√m⟩² = 1.5. Summed over the polar modes, α is 5.70, and with a mean phonon of 29 meV the length √(ħ/2mω) is 9.4 Å. The polaron is bound by 182 meV, and its mass is 34. With the band's anisotropy, the coupling is taken to add to the polaron's mass as α = 8.01 would in a round band. By direction and band, the masses run from about 0.43 to 4.0 or more, so one mass stands for them only roughly. The polaron's binding and mass count as no value, since so strongly coupled a carrier may well trap itself and hop, which a large polaron's model doesn't describe.", "The remaining notes are on the crystal's structure and ground state.", "The crystal lies 9 meV per atom above another structure of this formula, one built by analogy with a form of EuCl₂, in space group Pnma."]}, "run_times": {"this_property": ["r²SCAN+rVV10 finite-difference Γ-point phonons with their ground state (3 atoms, 5×5×5 k-mesh): 10 s on 4 vCPUs (Intel Xeon).", "r²SCAN DFPT permittivity and Born charges with their ground state (3 atoms, 5×5×5 k-mesh, further k-points of its own for the field's response): 10 s on 4 vCPUs (AMD EPYC).", "r²SCAN+rVV10 single point with band energies, 5 runs (3 atoms, 5×5×5 k-mesh): from 3 s (bands at 9 k-points) to 5 s (bands at 1 k-point) on 4 vCPUs (Intel Xeon), summing to 21 s.", "Together these used 2.7 vCPU-minutes."]}}